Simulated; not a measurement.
{"formula": "C4H8N10O4", "space_group": "P2_1/c", "property": "effective masses", "method": {"name": "r²SCAN+rVV10 without spin–orbit coupling or phonons, as the bare bands' conductivity masses, averaged over each edge's carriers at 300 K", "program": "The DFT code and BoltzTraP2 26.3.1"}, "notes": ["A carrier's mass is the harmonic mean over directions.", "The distance to the next band is the least at one k-point, among the states within 0.1 eV of the edge.", "A density-of-states mass gives the effective density of states at 300 K, and can lie under the conductivity mass where a band isn't parabolic.", "Values are capped at 50 mₑ. A heavier mass is only rough, and the interpolation's noise can make it far too light.", "The remaining notes are on the crystal's structure and ground state.", "In a crystal of molecules, the gap in r²SCAN+rVV10 was typically 35 to 45% narrower than by G₀W₀ in our tests."], "caution": "Some of these results are doubtful; see the notes after them.", "values": {"electron_mass_mₑ": 6.0, "electron_masses_by_direction_mₑ": {"along a": 2.6, "normal to the ab plane": 16, "along b": 18}, "electron_density_of_states_mass_mₑ": 5.7, "effective_density_of_conduction_states_at_300_K_per_cm3": 3.4e+20, "conduction_bottom_at": "Γ", "distance_to_the_next_conduction_band_eV": 0.0, "hole_mass_mₑ": "over 50", "hole_masses_by_direction_mₑ": {"at 10° from c": "over 50", "along b": "over 50", "at 10° from the normal to the bc plane": "over 50"}, "hole_density_of_states_mass_mₑ": 36, "effective_density_of_valence_states_at_300_K_per_cm3": 5.4e+21, "valence_top_at": "Γ", "distance_to_the_next_valence_band_eV": 0.0}, "structure": {"cell": {"a": 3.453, "b": 11.501, "c": 12.351, "beta": 99.81}, "sites": [["C", "4e", 0.0523, 0.0608, 0.4795], ["C", "4e", 0.4046, 0.7282, 0.7653], ["H", "4e", 0.2965, 0.7228, 0.4125], ["H", "4e", 0.2523, 0.5591, 0.8289], ["H", "4e", 0.3659, 0.1756, 0.3623], ["H", "4e", 0.4629, 0.6115, 0.3354], ["O", "4e", 0.0021, 0.1476, 0.5341], ["O", "4e", 0.1876, 0.0604, 0.3895], ["N", "4e", 0.3329, 0.6136, 0.7673], ["N", "4e", 0.3545, 0.6932, 0.3396], ["N", "4e", 0.4083, 0.5647, 0.6736], ["N", "4e", 0.4793, 0.2542, 0.3318], ["N", "4e", 0.4801, 0.1438, 0.8861]], "relaxed_in": "r²SCAN+rVV10", "starting_structure": "a measured one from the Crystallography Open Database"}, "ground_state": {"method": "r²SCAN+rVV10", "program": "dft", "energy_above_hull_meV_per_atom": 210, "magnetic_order": "none"}, "notes_on_the_results": {"notes": ["Holes, whose edge lies at Γ: 410 mₑ at 10° from c, 440 along b and 540 at 10° from the normal to the bc plane, with a harmonic mean of 460. Their density-of-states mass, with all bands and valleys, is 36.0 mₑ. At the edge's own wavevector, the next band lies 0.01 eV lower. Among the states within 0.1 eV of the edge, that vertical distance falls to zero.", "A check of the slopes at some points suggests that the interpolation makes the holes about 10% too heavy.", "The remaining notes are on the crystal's structure and ground state.", "Its volume ends 8% smaller than in the measured structure from which it began. The calculation leaves out thermal and zero-point expansion."], "on_the_method": {"known_error": "We have no test on crystals of molecules or on bands as narrow as its electrons' and holes', whose masses depend strongly on the functional, and whose real carriers often hop as small polarons."}}, "run_times": {"this_property": ["r²SCAN+rVV10 single point with band energies, 6 runs (52 atoms, 24 k-points): from 6 s (bands at 1 k-point) to 91 s (bands at 320 k-points) on 16 vCPUs (AMD EPYC), summing to 3.6 min.", "BoltzTraP2, band interpolation and Boltzmann transport (52 atoms, 8 bands, 121 irreducible k-points): 5 s on 4 vCPUs (AMD EPYC).", "Together these used 58 vCPU-minutes."]}}